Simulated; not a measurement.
{"material": "amorphous Ga₂Sr₂O₅ on Si", "family": "amorphous insulators on silicon, germanium and other cubic channels", "design": {"channel": "Si", "host": "Ga", "guest": "Sr", "share": 0.5, "nitrogen": 0}, "what": "one periodic stack of amorphous Ga₂Sr₂O₅ and Si(001), with two interfaces", "formula": "Ga28Sr28O86Si88", "method": "A stack is periodic, with two abrupt interfaces on Si(001), and has no native oxide, interlayer, hydrogen or fixed charge. The insulator has just enough extra anions to take the electrons of the faces' cut bonds. The insulator was melted and quenched between the faces by the learned potential PET-MAD, with every mass set to 25 u, under restraints that keep the channel whole, its back bonds free of anions, the anions apart and the film unpolarised. Then r²SCAN relaxed it for up to about eight steps at one k-point, with the channel's inner planes held, and lined up the two sides by the potentials at their atoms. The insulator's edges are medians over 6 cells of the glass alone, which PET-MAD quenched and r²SCAN relaxed. They are from PBE0 with 1/ε∞ of exact exchange, in one snapshot of PET-MAD's zero-point and 300 K vibrations. The channel's edges are HSE06's at r²SCAN's lattice, with the valence edge raised as spin–orbit coupling raises r²SCAN's. The code is our DFT code, but for the channel's lattice and spin–orbit shift and the glass's ε∞, which are VASP's.", "check_against_measurements": {"summary": "This method failed its check, against internal photoemission from one group on 12 channels and photoemission from seven groups on silicon. Between channels, a change in the insulator's conduction edge over the channel's valence edge was 0.68 eV off (root mean square), where 0.5 was allowed and predicting no change gives 0.70. A change of insulator was 0.69 eV off for electrons, against 0.64, and 0.87 for holes, against 0.92. Without silica, both were about twice as far off as predicting no change. Against internal photoemission, the conduction edges of insulators other than silica lay 0.5 eV too low on silicon, on average, and 0.5 eV too high on germanium. Barriers for holes were 0.7 eV too high on average, and Al₂O₃'s and HfO₂'s on silicon 0.9 to 2.3 eV too high. Nine of the alloy channels weren't compared, SiGe among them. The channel's gap, which the barrier for electrons subtracts, is unchecked, as are the density, the permittivity and the bonds.", "properties": {}}, "caveats": ["The potential feels no long-range field, and it sets where the ions near the interface end up, and so the interface's dipole. Melting eight pairs again in r²SCAN moved their mean barriers by up to 0.7 eV, and the standard errors leave that out.", "A stack has a gap if r²SCAN gives it over 0.3 eV at its one k-point. The others are averaged in, and the mean is unsound if they are the majority.", "By our own rule, a cell is partly crystallised if its cations' strongest Bragg peak is over half a perfect crystal's. Glassy ones have 0.15 to 0.4 of it, and some lie between.", "The hybrid's gaps of these glasses can miss those of real films by about 2 eV either way. Silica's is 9.9 eV against a measured 8.9 (Afanas'ev and Stesmans, 2000)."], "this_stack": {"electron_barrier_ev": 0.587, "hole_barrier_ev": 3.555, "r2scan_gap_at_one_k_point_ev": 1.113}, "mean_of_all_stacks": {"electron_barrier_ev": 0.602, "hole_barrier_ev": 3.541, "percent_with_a_gap": 90.0}, "partly_crystallised": false, "strongest_bragg_peak_of_the_cations": 0.22, "mean_atom_of_the_channel_faces": {"bonds_to_insulator_anions": 2.0, "bonds_to_insulator_cations": 0.0, "bonds_along_the_face": 0.0, "share_with_under_four_bonds": 0.0}, "largest_force_left_ev_angstrom": 0.064, "quench_ps": 14.1, "structure_from_learned_potential": {"lattice_angstrom": [[10.88, 0.0, 0.0], [0.0, 10.88, 0.0], [0.0, 0.0, 34.546]], "sites_fractional": [["Si", 0.9764, 0.9847, 0.394], ["Si", 0.2733, 0.2643, 0.3967], ["Si", 0.9814, 0.4815, 0.3943], ["Si", 0.2751, 0.7752, 0.3975], ["Si", 0.4914, 0.9826, 0.3953], ["Si", 0.7677, 0.266, 0.3939], ["Si", 0.4784, 0.4811, 0.3929], ["Si", 0.7704, 0.7642, 0.3936], ["Si", 0.1296, 0.3733, 0.3571], ["Si", 0.3781, 0.1229, 0.3558], ["Si", 0.1279, 0.8772, 0.3573], ["Si", 0.3713, 0.6272, 0.3562], ["Si", 0.6223, 0.3729, 0.3546], ["Si", 0.8719, 0.1233, 0.3538], ["Si", 0.6251, 0.8703, 0.3548], ["Si", 0.8785, 0.6248, 0.3546], ["Si", 0.0021, 0.2503, 0.316], ["Si", 0.2494, 0.0016, 0.316], ["Si", 0.0042, 0.7516, 0.316], ["Si", 0.2482, 0.5014, 0.3161], ["Si", 0.4998, 0.2475, 0.3151], ["Si", 0.7465, 0.9986, 0.3149], ["Si", 0.4992, 0.7472, 0.3155], ["Si", 0.7492, 0.5005, 0.3155], ["Si", 0.125, 0.125, 0.2756], ["Si", 0.375, 0.375, 0.2756], ["Si", 0.125, 0.625, 0.2756], ["Si", 0.375, 0.875, 0.2756], ["Si", 0.625, 0.125, 0.2756], ["Si", 0.875, 0.375, 0.2756], ["Si", 0.625, 0.625, 0.2756], ["Si", 0.875, 0.875, 0.2756], ["Si", 0.0, 0.0, 0.2362], ["Si", 0.25, 0.25, 0.2362], ["Si", 0.0, 0.5, 0.2362], ["Si", 0.25, 0.75, 0.2362], ["Si", 0.5, 0.0, 0.2362], ["Si", 0.75, 0.25, 0.2362], ["Si", 0.5, 0.5, 0.2362], ["Si", 0.75, 0.75, 0.2362], ["Si", 0.125, 0.375, 0.1968], ["Si", 0.375, 0.125, 0.1968], ["Si", 0.125, 0.875, 0.1968], ["Si", 0.375, 0.625, 0.1968], ["Si", 0.625, 0.375, 0.1968], ["Si", 0.875, 0.125, 0.1968], ["Si", 0.625, 0.875, 0.1968], ["Si", 0.875, 0.625, 0.1968], ["Si", 0.0, 0.25, 0.1575], ["Si", 0.25, 0.0, 0.1575], ["Si", 0.0, 0.75, 0.1575], ["Si", 0.25, 0.5, 0.1575], ["Si", 0.5, 0.25, 0.1575], ["Si", 0.75, 0.0, 0.1575], ["Si", 0.5, 0.75, 0.1575], ["Si", 0.75, 0.5, 0.1575], ["Si", 0.125, 0.125, 0.1181], ["Si", 0.375, 0.375, 0.1181], ["Si", 0.125, 0.625, 0.1181], ["Si", 0.375, 0.875, 0.1181], ["Si", 0.625, 0.125, 0.1181], ["Si", 0.875, 0.375, 0.1181], ["Si", 0.625, 0.625, 0.1181], ["Si", 0.875, 0.875, 0.1181], ["Si", 0.9989, 0.0017, 0.0769], ["Si", 0.2499, 0.2505, 0.0774], ["Si", 0.9993, 0.5001, 0.0781], ["Si", 0.2509, 0.7485, 0.0803], ["Si", 0.4989, 0.0048, 0.0794], ["Si", 0.7594, 0.2407, 0.0783], ["Si", 0.5034, 0.4962, 0.079], ["Si", 0.7526, 0.7483, 0.0781], ["Si", 0.1239, 0.3752, 0.0377], ["Si", 0.3803, 0.1312, 0.0376], ["Si", 0.13, 0.8749, 0.041], ["Si", 0.3748, 0.6214, 0.0417], ["Si", 0.6342, 0.3689, 0.0421], ["Si", 0.8793, 0.1201, 0.0325], ["Si", 0.63, 0.8832, 0.042], ["Si", 0.8761, 0.624, 0.037], ["Si", 0.9875, 0.2712, 0.9943], ["Si", 0.2755, 0.9762, 0.0022], ["Si", 0.0254, 0.7379, 0.0007], ["Si", 0.2333, 0.5218, 0.0005], ["Si", 0.5329, 0.2398, 0.9988], ["Si", 0.7241, 0.0137, 0.9941], ["Si", 0.4864, 0.769, 0.0082], ["Si", 0.767, 0.47, 1.0], ["O", 0.0786, 0.0317, 0.8931], ["O", 0.1265, 0.7546, 0.5503], ["O", 0.5453, 0.4009, 0.6769], ["O", 0.385, 0.8743, 0.9926], ["O", 0.373, 0.8967, 0.503], ["Sr", 0.4874, 0.5354, 0.9324], ["O", 0.2343, 0.3706, 0.8021], ["O", 0.3612, 0.0555, 0.895], ["O", 0.2666, 0.8036, 0.8997], ["O", 0.2355, 0.0642, 0.6243], ["O", 0.0525, 0.2399, 0.953], ["Sr", 0.526, 0.27, 0.4603], ["Sr", 0.6091, 0.5125, 0.8106], ["O", 0.6937, 0.6247, 0.6701], ["O", 0.8184, 0.5, 0.5389], ["Sr", 0.8323, 0.1982, 0.6054], ["O", 0.4469, 0.2345, 0.8384], ["Ga", 0.6286, 0.0437, 0.6892], ["Sr", 0.7747, 0.7202, 0.9433], ["Sr", 0.7465, 0.508, 0.4591], ["O", 0.6215, 0.1236, 0.9858], ["O", 0.9973, 0.5277, 0.7663], ["O", 0.7997, 0.4836, 0.8436], ["O", 0.0447, 0.6137, 0.8444], ["Sr", 0.2182, 0.6305, 0.6738], ["Sr", 0.8461, 0.6634, 0.7287], ["Sr", 0.2913, 0.2468, 0.9431], ["Ga", 0.9304, 0.4916, 0.6341], ["O", 0.5876, 0.5389, 0.5942], ["O", 0.4479, 0.7836, 0.6256], ["O", 0.5273, 0.0618, 0.6475], ["O", 0.5381, 0.5292, 0.4322], ["Ga", 0.0619, 0.1983, 0.8982], ["Ga", 0.5438, 0.9319, 0.6138], ["O", 0.0331, 0.7989, 0.7729], ["O", 0.228, 0.2104, 0.4378], ["O", 0.6083, 0.8659, 0.6912], ["Sr", 0.754, 0.3018, 0.7123], ["O", 0.6909, 0.5013, 0.7426], ["Sr", 0.3726, 0.2233, 0.6536], ["Sr", 0.8522, 0.0009, 0.8811], ["Ga", 0.0976, 0.1489, 0.7274], ["O", 0.2274, 0.7383, 0.4401], ["O", 0.4924, 0.0082, 0.5707], ["O", 0.451, 0.4483, 0.761], ["O", 0.9982, 0.3732, 0.6013], ["O", 0.632, 0.8471, 0.511], ["O", 0.3802, 0.883, 0.408], ["O", 0.8291, 0.9779, 0.8152], ["Ga", 0.2217, 0.9608, 0.9084], ["O", 0.688, 0.8509, 0.6088], ["Ga", 0.8937, 0.9718, 0.6917], ["Ga", 0.516, 0.9666, 0.5167], ["Sr", 0.0083, 0.2572, 0.4597], ["O", 0.5943, 0.9676, 0.8609], ["O", 0.5865, 0.4512, 0.5051], ["Ga", 0.322, 0.3506, 0.8489], ["O", 0.9185, 0.6405, 0.6083], ["O", 0.1366, 0.8117, 0.6389], ["Ga", 0.0243, 0.8979, 0.5402], ["O", 0.7417, 0.9502, 0.9524], ["Sr", 0.4056, 0.2136, 0.7665], ["Ga", 0.6463, 0.4849, 0.643], ["Sr", 0.0041, 0.3679, 0.8223], ["O", 0.278, 0.4822, 0.9578], ["O", 0.3814, 0.3687, 0.4068], ["Sr", 0.8016, 0.3822, 0.9099], ["Ga", 0.1919, 0.9578, 0.6616], ["Ga", 0.6471, 0.7959, 0.8546], ["O", 0.0544, 0.0229, 0.6897], ["O", 0.5989, 0.1317, 0.7325], ["O", 0.9803, 0.2696, 0.5272], ["O", 0.9854, 0.786, 0.9593], ["O", 0.4035, 0.998, 0.8012], ["Ga", 0.4374, 0.6264, 0.5955], ["Ga", 0.0529, 0.4377, 0.7234], ["Sr", 0.4669, 0.696, 0.4836], ["Ga", 0.5379, 0.5153, 0.7187], ["O", 0.6533, 0.2778, 0.5745], ["O", 0.435, 0.6414, 0.7021], ["Ga", 0.6601, 0.4312, 0.5509], ["O", 0.8713, 0.8769, 0.403], ["O", 0.7872, 0.0892, 0.6714], ["Sr", 0.1226, 0.6343, 0.9171], ["Ga", 0.289, 0.4917, 0.768], ["O", 0.3066, 0.8725, 0.6946], ["Ga", 0.942, 0.9453, 0.7796], ["O", 0.4923, 0.3109, 0.9604], ["O", 0.1296, 0.6292, 0.9916], ["O", 0.8801, 0.82, 0.6664], ["O", 0.1145, 0.5045, 0.5339], ["O", 0.9144, 0.5655, 0.9131], ["Sr", 0.2406, 0.9128, 0.7617], ["Ga", 0.4515, 0.794, 0.682], ["Sr", 0.5053, 0.9052, 0.9271], ["O", 0.1887, 0.3012, 0.8817], ["Sr", 0.1634, 0.2082, 0.5698], ["O", 0.8322, 0.9198, 0.7377], ["Sr", 0.0683, 0.6684, 0.4831], ["O", 0.8727, 0.3682, 0.9844], ["O", 0.3992, 0.493, 0.864], ["Ga", 0.9706, 0.4219, 0.5491], ["O", 0.9958, 0.5326, 0.6821], ["O", 0.5562, 0.7151, 0.8913], ["O", 0.2498, 0.6501, 0.7856], ["O", 0.0069, 0.0421, 0.4359], ["O", 0.232, 0.0252, 0.9604], ["O", 0.7413, 0.2436, 0.4395], ["Sr", 0.3767, 0.7094, 0.8453], ["Ga", 0.2087, 0.6093, 0.5631], ["Sr", 0.7669, 0.9469, 0.4652], ["O", 0.5941, 0.739, 0.8077], ["O", 0.6973, 0.5084, 0.9609], ["O", 0.5543, 0.0387, 0.433], ["O", 0.9983, 0.5082, 0.4402], ["O", 0.1362, 0.0186, 0.5305], ["O", 0.2606, 0.1524, 0.7173], ["O", 0.3719, 0.6617, 0.5477], ["Ga", 0.4458, 0.0646, 0.8487], ["O", 0.0674, 0.0582, 0.7716], ["Ga", 0.7173, 0.7796, 0.6548], ["O", 0.5495, 0.7205, 0.9696], ["Sr", 0.6378, 0.9518, 0.7811], ["O", 0.283, 0.566, 0.6106], ["Sr", 0.7814, 0.7409, 0.5542], ["Ga", 0.5093, 0.1895, 0.562], ["Sr", 0.2857, 0.8976, 0.5712], ["Sr", 0.2242, 0.9907, 0.4641], ["O", 0.3747, 0.2554, 0.5823], ["O", 0.8084, 0.7706, 0.8711], ["Ga", 0.9811, 0.7933, 0.6212], ["O", 0.7293, 0.7218, 0.4363], ["O", 0.9885, 0.2816, 0.7267], ["O", 0.2179, 0.4599, 0.7205], ["O", 0.9177, 0.2331, 0.8755], ["Ga", 0.0799, 0.6528, 0.7941], ["O", 0.935, 0.9111, 0.5856], ["O", 0.9226, 0.8319, 0.5036], ["O", 0.5369, 0.135, 0.5117], ["O", 0.7897, 0.3942, 0.6437], ["Ga", 0.8825, 0.617, 0.8634], ["O", 0.8754, 0.3728, 0.3982]]}, "structure_after_r2scan": {"lattice_angstrom": [[10.88, 0.0, 0.0], [0.0, 10.88, 0.0], [0.0, 0.0, 34.546]], "sites_fractional": [["Si", 0.9756, 0.9844, 0.3931], ["Si", 0.27, 0.2666, 0.3954], ["Si", 0.9783, 0.4826, 0.3933], ["Si", 0.2742, 0.7739, 0.3964], ["Si", 0.4886, 0.9831, 0.3946], ["Si", 0.7663, 0.2659, 0.3929], ["Si", 0.4767, 0.4817, 0.3915], ["Si", 0.7684, 0.7651, 0.3923], ["Si", 0.1271, 0.3755, 0.3565], ["Si", 0.376, 0.1238, 0.3556], ["Si", 0.1273, 0.877, 0.3569], ["Si", 0.3708, 0.6279, 0.3552], ["Si", 0.6209, 0.3727, 0.3539], ["Si", 0.8712, 0.1235, 0.3533], ["Si", 0.6235, 0.8719, 0.3544], ["Si", 0.8764, 0.625, 0.3538], ["Si", 0.0014, 0.2506, 0.3157], ["Si", 0.2492, 0.0011, 0.3156], ["Si", 0.0035, 0.7516, 0.3156], ["Si", 0.2479, 0.5012, 0.3155], ["Si", 0.4986, 0.2468, 0.3147], ["Si", 0.7463, 0.9983, 0.3145], ["Si", 0.4993, 0.7479, 0.315], ["Si", 0.7484, 0.4993, 0.315], ["Si", 0.125, 0.125, 0.2756], ["Si", 0.375, 0.375, 0.2756], ["Si", 0.125, 0.625, 0.2756], ["Si", 0.375, 0.875, 0.2756], ["Si", 0.625, 0.125, 0.2756], ["Si", 0.875, 0.375, 0.2756], ["Si", 0.625, 0.625, 0.2756], ["Si", 0.875, 0.875, 0.2756], ["Si", 0.0, 0.0, 0.2362], ["Si", 0.25, 0.25, 0.2362], ["Si", 0.0, 0.5, 0.2362], ["Si", 0.25, 0.75, 0.2362], ["Si", 0.5, 0.0, 0.2362], ["Si", 0.75, 0.25, 0.2362], ["Si", 0.5, 0.5, 0.2362], ["Si", 0.75, 0.75, 0.2362], ["Si", 0.125, 0.375, 0.1968], ["Si", 0.375, 0.125, 0.1968], ["Si", 0.125, 0.875, 0.1968], ["Si", 0.375, 0.625, 0.1968], ["Si", 0.625, 0.375, 0.1968], ["Si", 0.875, 0.125, 0.1968], ["Si", 0.625, 0.875, 0.1968], ["Si", 0.875, 0.625, 0.1968], ["Si", 0.0, 0.25, 0.1575], ["Si", 0.25, 0.0, 0.1575], ["Si", 0.0, 0.75, 0.1575], ["Si", 0.25, 0.5, 0.1575], ["Si", 0.5, 0.25, 0.1575], ["Si", 0.75, 0.0, 0.1575], ["Si", 0.5, 0.75, 0.1575], ["Si", 0.75, 0.5, 0.1575], ["Si", 0.125, 0.125, 0.1181], ["Si", 0.375, 0.375, 0.1181], ["Si", 0.125, 0.625, 0.1181], ["Si", 0.375, 0.875, 0.1181], ["Si", 0.625, 0.125, 0.1181], ["Si", 0.875, 0.375, 0.1181], ["Si", 0.625, 0.625, 0.1181], ["Si", 0.875, 0.875, 0.1181], ["Si", 0.9989, 0.0016, 0.077], ["Si", 0.2497, 0.2502, 0.0775], ["Si", 0.9991, 0.5, 0.078], ["Si", 0.2509, 0.7482, 0.0801], ["Si", 0.4991, 0.0047, 0.0793], ["Si", 0.7584, 0.2413, 0.0783], ["Si", 0.5028, 0.4967, 0.0791], ["Si", 0.7517, 0.7491, 0.0782], ["Si", 0.1235, 0.3742, 0.0376], ["Si", 0.3791, 0.1306, 0.0375], ["Si", 0.1292, 0.8751, 0.0409], ["Si", 0.375, 0.6209, 0.0413], ["Si", 0.6318, 0.369, 0.0422], ["Si", 0.8778, 0.12, 0.0327], ["Si", 0.6289, 0.8829, 0.0416], ["Si", 0.8746, 0.6244, 0.0372], ["Si", 0.9847, 0.2719, 0.9948], ["Si", 0.2749, 0.9757, 0.0022], ["Si", 0.0246, 0.7375, 0.0011], ["Si", 0.2318, 0.5217, 0.0007], ["Si", 0.5312, 0.2394, 0.999], ["Si", 0.7227, 0.0151, 0.9944], ["Si", 0.4852, 0.7695, 0.0077], ["Si", 0.7652, 0.4706, 0.0006], ["O", 0.0766, 0.0347, 0.8923], ["O", 0.1196, 0.7587, 0.5499], ["O", 0.536, 0.4074, 0.676], ["O", 0.3833, 0.8737, 0.9914], ["O", 0.3672, 0.9021, 0.5021], ["Sr", 0.4841, 0.5374, 0.933], ["O", 0.2271, 0.3741, 0.8018], ["O", 0.3579, 0.0522, 0.894], ["O", 0.2545, 0.803, 0.8979], ["O", 0.2274, 0.0669, 0.6225], ["O", 0.048, 0.2412, 0.9529], ["Sr", 0.5244, 0.2733, 0.458], ["Sr", 0.603, 0.515, 0.8102], ["O", 0.6866, 0.6302, 0.6691], ["O", 0.8106, 0.504, 0.5394], ["Sr", 0.825, 0.2048, 0.6044], ["O", 0.4366, 0.2329, 0.8367], ["Ga", 0.6206, 0.0485, 0.6879], ["Sr", 0.7744, 0.7214, 0.9449], ["Sr", 0.7427, 0.5129, 0.4578], ["O", 0.6198, 0.124, 0.9851], ["O", 0.9886, 0.53, 0.7655], ["O", 0.794, 0.4849, 0.8434], ["O", 0.0372, 0.6149, 0.8434], ["Sr", 0.21, 0.635, 0.6734], ["Sr", 0.837, 0.6672, 0.7282], ["Sr", 0.2873, 0.2488, 0.9442], ["Ga", 0.9211, 0.497, 0.6336], ["O", 0.5783, 0.5435, 0.5935], ["O", 0.4392, 0.7892, 0.6242], ["O", 0.5207, 0.0668, 0.6459], ["O", 0.5355, 0.5295, 0.4313], ["Ga", 0.0581, 0.2006, 0.8982], ["Ga", 0.5366, 0.9369, 0.6123], ["O", 0.0232, 0.8004, 0.7718], ["O", 0.2229, 0.2136, 0.4367], ["O", 0.6004, 0.8711, 0.6897], ["Sr", 0.7461, 0.3059, 0.7113], ["O", 0.6822, 0.5055, 0.7416], ["Sr", 0.3642, 0.2275, 0.6518], ["Sr", 0.8506, 0.0022, 0.881], ["Ga", 0.0916, 0.1521, 0.7256], ["O", 0.2303, 0.7338, 0.4394], ["O", 0.4869, 0.0139, 0.5692], ["O", 0.443, 0.4527, 0.7603], ["O", 0.9898, 0.3783, 0.6011], ["O", 0.627, 0.8544, 0.5096], ["O", 0.3786, 0.8822, 0.4075], ["O", 0.8259, 0.9839, 0.8145], ["Ga", 0.2177, 0.9608, 0.9085], ["O", 0.6795, 0.8538, 0.6071], ["Ga", 0.8862, 0.9772, 0.6902], ["Ga", 0.5108, 0.9734, 0.5145], ["Sr", 0.0006, 0.2568, 0.4588], ["O", 0.5902, 0.9697, 0.8592], ["O", 0.5811, 0.4566, 0.5042], ["Ga", 0.3163, 0.3518, 0.8484], ["O", 0.9097, 0.6448, 0.6075], ["O", 0.1272, 0.8148, 0.6387], ["Ga", 0.0178, 0.9003, 0.5387], ["O", 0.7414, 0.9526, 0.9522], ["Sr", 0.3976, 0.2155, 0.765], ["Ga", 0.6376, 0.491, 0.6422], ["Sr", 0.9998, 0.3743, 0.8235], ["O", 0.2751, 0.4825, 0.9576], ["O", 0.3785, 0.3706, 0.4058], ["Sr", 0.7993, 0.3823, 0.9111], ["Ga", 0.1843, 0.9616, 0.6601], ["Ga", 0.6413, 0.7977, 0.854], ["O", 0.0466, 0.0288, 0.6876], ["O", 0.5912, 0.1361, 0.7313], ["O", 0.9707, 0.2741, 0.527], ["O", 0.9849, 0.7847, 0.9592], ["O", 0.3989, 0.9983, 0.7995], ["Ga", 0.429, 0.6314, 0.5943], ["Ga", 0.0443, 0.4405, 0.7227], ["Sr", 0.4591, 0.7021, 0.4807], ["Ga", 0.529, 0.5201, 0.718], ["O", 0.6448, 0.2825, 0.5737], ["O", 0.4278, 0.6478, 0.7012], ["Ga", 0.6521, 0.436, 0.5501], ["O", 0.871, 0.8761, 0.402], ["O", 0.7789, 0.0943, 0.6702], ["Sr", 0.1184, 0.6339, 0.9178], ["Ga", 0.2811, 0.4944, 0.7675], ["O", 0.299, 0.878, 0.6933], ["Ga", 0.9363, 0.9499, 0.7782], ["O", 0.4892, 0.3102, 0.9604], ["O", 0.1283, 0.629, 0.9915], ["O", 0.8716, 0.8258, 0.665], ["O", 0.1058, 0.5091, 0.5335], ["O", 0.9108, 0.5661, 0.9126], ["Sr", 0.2346, 0.9095, 0.7614], ["Ga", 0.4439, 0.7996, 0.6805], ["Sr", 0.5081, 0.9115, 0.9276], ["O", 0.1846, 0.3044, 0.8816], ["Sr", 0.156, 0.2102, 0.5679], ["O", 0.8257, 0.9262, 0.7365], ["Sr", 0.0652, 0.6713, 0.4812], ["O", 0.8706, 0.3692, 0.9845], ["O", 0.3975, 0.4926, 0.8627], ["Ga", 0.9629, 0.4263, 0.5488], ["O", 0.9868, 0.5363, 0.6817], ["O", 0.5458, 0.7202, 0.89], ["O", 0.2414, 0.6534, 0.7847], ["O", 0.0051, 0.0405, 0.4355], ["O", 0.2311, 0.0252, 0.9601], ["O", 0.7402, 0.2409, 0.4386], ["Sr", 0.3692, 0.7104, 0.8454], ["Ga", 0.2015, 0.6136, 0.5621], ["Sr", 0.7645, 0.9488, 0.463], ["O", 0.5935, 0.741, 0.8066], ["O", 0.6959, 0.5099, 0.9611], ["O", 0.5485, 0.0391, 0.4332], ["O", 0.9936, 0.5122, 0.4393], ["O", 0.1293, 0.0212, 0.5288], ["O", 0.2536, 0.1595, 0.715], ["O", 0.3645, 0.6662, 0.5464], ["Ga", 0.4393, 0.0635, 0.8474], ["O", 0.0646, 0.0588, 0.7694], ["Ga", 0.7096, 0.7847, 0.6534], ["O", 0.5488, 0.723, 0.9686], ["Sr", 0.633, 0.9557, 0.7807], ["O", 0.2752, 0.5724, 0.6099], ["Sr", 0.774, 0.7448, 0.5522], ["Ga", 0.5008, 0.195, 0.5607], ["Sr", 0.2804, 0.9017, 0.5688], ["Sr", 0.2216, 0.9953, 0.4616], ["O", 0.3662, 0.2608, 0.5809], ["O", 0.8016, 0.7715, 0.8713], ["Ga", 0.9731, 0.7972, 0.6198], ["O", 0.7254, 0.7255, 0.4353], ["O", 0.9812, 0.284, 0.7252], ["O", 0.2093, 0.4641, 0.72], ["O", 0.9145, 0.2354, 0.875], ["Ga", 0.0713, 0.6551, 0.7933], ["O", 0.9276, 0.9137, 0.584], ["O", 0.9167, 0.8327, 0.5025], ["O", 0.5261, 0.1425, 0.5104], ["O", 0.7802, 0.3993, 0.643], ["Ga", 0.8761, 0.6185, 0.8634], ["O", 0.8731, 0.3732, 0.3981]]}, "definitions": "The barrier for holes is the channel's valence edge less the insulator's, and that for electrons is the insulator's conduction edge less the channel's. By our own rule, the glass's valence edge passes over one filled level for every 20 anions, which in oxides usually puts it 0.2 to 0.7 eV under the highest, and with nitrogen can put it further. Its conduction edge passes over up to as many empty levels that are spread over fewer than ten atoms.", "run_times": ["r²SCAN and HSE06 on the channel's crystal in our DFT code (8 atoms): 26 s on 16 vCPUs (Intel Xeon).", "melt, quench and vibrations of the glass with PET-MAD, 6 runs (108 atoms): 1,003 to 1,596 s each on 4 vCPUs (AMD EPYC, Intel Xeon).", "r²SCAN relaxation of the glass in our DFT code, 6 runs (108 atoms): 214 to 1,415 s each on 16 vCPUs (Intel Xeon).", "levels of the glass in our DFT code, once with HSE06 and twice with dielectric-dependent PBE0, 6 runs (108 atoms): 373 to 773 s each on 16 vCPUs (AMD EPYC, Intel Xeon).", "melt and quench of the insulator on the channel with PET-MAD, 10 runs (230 atoms): 695 to 1,423 s each on 16 vCPUs (AMD EPYC, Intel Xeon).", "r²SCAN relaxation of the stack in our DFT code, 10 runs (230 atoms): 183 to 708 s each on 16 vCPUs (AMD EPYC, Intel Xeon)."]}